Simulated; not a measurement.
{"formula": "Mg2RuAl", "space_group": "P4mm", "property": "electric field gradients and quadrupole couplings", "method": {"name": "r²SCAN", "program": "dft", "known_error": "In our tests on 74 crystals, 83 quadrupole couplings of various elements lay typically 10% from the measured ones, and within 25% four times in five, though small ones can be far off."}, "notes": ["The gradients are for atoms at rest. Vzz is the tensor's principal value of largest size. A coupling is the size of eQVzz/h, for the isotope's tabulated quadrupole moment Q (Stone, IAEA, INDC(NDS)-0833, 2021). A site's number counts its element's sites in the structure's order."], "caution": "Some of these results are doubtful; see the notes after them.", "values": {"sites": {"Mg1": {"Vzz_1e21_V_per_m2": -0.73, "asymmetry": 0.0, "isotope": "25Mg", "quadrupole_coupling_size_MHz": 3.52, "highest_NQR_line_MHz": 1.06}, "Mg2": {"Vzz_1e21_V_per_m2": 0.26, "asymmetry": 0.0, "isotope": "25Mg", "quadrupole_coupling_size_MHz": 1.25, "highest_NQR_line_MHz": 0.374}, "Ru": {"Vzz_1e21_V_per_m2": 6.2, "asymmetry": 0.0, "isotope": "101Ru", "quadrupole_coupling_size_MHz": 69.0, "highest_NQR_line_MHz": 20.7}, "Al": {"Vzz_1e21_V_per_m2": 1.97, "asymmetry": 0.0, "Vzz_axis": "along c (towards a neighbouring Mg)", "isotope": "27Al", "quadrupole_coupling_size_MHz": 7.0, "highest_NQR_line_MHz": 2.1}}}, "structure": {"cell": {"a": 3.186, "c": 6.73}, "sites": [["Mg", "1a", 0, 0, 0], ["Mg", "1b", 0.5, 0.5, 0.3192], ["Ru", "1a", 0, 0, 0.561], ["Al", "1b", 0.5, 0.5, 0.7212]], "relaxed_in": "r²SCAN", "starting_structure": "a calculated one from the Alexandria database"}, "ground_state": {"method": "r²SCAN", "program": "dft", "energy_above_hull_meV_per_atom": 87, "magnetic_order": "none"}, "notes_on_the_results": {"notes": ["By Löwdin's projections, Al's p orbital along the axis of Vzz holds 1.02 electrons, and the two across it 0.83 each on average. These counts move charge from anions to cations, so they compare only between sites with like neighbours, and to about 0.03 electron. In our tests an imbalance of under 0.2 electron followed the gradient poorly.", "At Mg1, Mg2 and Ru, a coarser mesh of k-points may change the gradient by up to a quarter, or by 0.04 × 10²¹ V/m² where it is small."]}, "run_times": {"this_property": ["r²SCAN single point with electric field gradients (4 atoms, 14,872 k-points): 15 s on 16 vCPUs (AMD EPYC).", "r²SCAN single point with electric field gradients (4 atoms, 5,776 k-points): 19 s on 4 vCPUs (AMD EPYC).", "r²SCAN single point (4 atoms, 3,072 k-points): 19 s on 4 vCPUs (AMD EPYC).", "Together these used 6.5 vCPU-minutes."]}}